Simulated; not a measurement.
{"series": "O K edges: oxygen vacancies in amorphous In–Ga–Zn oxides in which Zn is 1/6 of the cations", "what_changes": "how much of the rest is Ga, in place of In, and the rate of cooling where the members' names differ in it", "about": "These values are gathered from the members' own records, and the series may have further members that aren't given here. A pair of members is compared in the methods that have both. The methods disagree on it if two put it in opposite orders, each by more than any stated margin, and it's otherwise too close to tell if one is within that margin. Signs are counted likewise. A percentage is null where the mean size is within the margin. Agreement between methods doesn't show that they're right.", "quantities": [{"quantity": "the mean over a film of the change from the perfect film in the edge of the most changed O within 4 Å at charge +2, in eV", "methods_and_checks": ["Plane-wave PAW DFT in VASP 6.6.1, with the potentials In_d, Ga_d_GW, Zn, O and H, at 450 eV, in a periodic amorphous cell of about 72 metal atoms, made self-consistent at the one k-point (¼, ¼, ¼). Each run begins with a rough one in PBEsol, which in a charged cell gives a BRMIX warning, as it starts from neutral atoms. Every run is a single point at a structure that r²SCAN relaxed in our DFT code, in a cell that a learned potential had quenched. A defect's structure is a minimum from a search about one site. It needn't be the lowest there, nor its charge the stable one. The cell has one defect for about 100 O, and a uniform background cancels any charge. Its O are matched to the perfect film's by the least movement, which also names any vacant site, and a distance from the defect is from the nearest of that site and its H. The O K edge is the absorption of X-rays by one O's 1s electron, in the dipole approximation, as the mean of three polarisations. The cell is made self-consistent, without spin, with a whole 1s electron or half of one taken from that O and from the cell, in the meta-GGA r²SCAN or LAK. With that density held, the empty levels are found at four special k-points. A line's energy is its level, plus the cost in total energy of the whole hole in the same functional, plus one constant for each method, which puts crystalline ZnO's highest peak at 537.6 eV, the median of seven published spectra, which span 1.1 eV. Lines are Gaussians, 1 eV wide at half height, and there are no vibrations or excitations of a second electron. Everything is for 528 to 548 eV. The edge is where the cross-section first reaches 0.25 Mb, the mean energy is weighted by it, and a peak is a maximum that stands out by 3% of the highest. An initial-state shift is the depth of r²SCAN's 1s level with no hole, less the mean in the perfect cell. For that, the levels of the half of the atoms that lie furthest from the defect are aligned with the perfect cell's. The O is the hydroxyl's, or at a vacancy the one within 4 Å whose level the vacancy changes most, up or down. It's compared with the O at the same site of the perfect film. A film's spectrum would be the mean over all its O. In, Ga and Zn count as bonded to O within 2.65, 2.35 and 2.5 Å, and to H within 2.45, 2.2 and 2.25, and H to O within 1.3. At three sites in r²SCAN with a whole hole, a 3×3×3 mesh in place of the four k-points changed the cross-section by 1% on average, and moved the edge and peaks by at most 0.1 eV, though a faint peak can come or go. No larger cell was tried, and no second code has repeated a spectrum. Six measured peaks of crystalline β-Ga₂O₃, In₂O₃ and Mg(OH)₂ were compared with our nearest ones. On the scale that we had fixed beforehand, from the highest peaks of ZnO and MgO, r²SCAN's with a whole hole were 1.0 eV off on average, or 30% of the peaks' spacing, which misses our bar of 15%. That matched different peaks of MgO, so after seeing the spectra we set the scale here on ZnO alone. On it the miss is 0.5 eV (15%) with a whole hole in either functional, which is no fresh test. Half a hole does as well on the oxides, but gives no separate first peak in the hydroxide. The heights weren't checked, and we found no measured spectrum of a film like these or of a defect. Sites with no such form, which can be most of them, give no value. Two sites that lead to one form count once, and a quantity is over those that have it in all its methods. The methods share their atoms, so they can agree on a difference that is only the sample's scatter."], "members": [{"member": "In:Ga:Zn = 5:0:1, cooled at 30 K/ps", "note": "Over 34 values, with a standard error of about 0.07. In 8, the form lies over another that a wider search found at its site. In 7, the form leaves a lasting rearrangement of the film. In 1, the form relaxes to another structure in HSE06.", "r²SCAN, whole hole": -0.22, "r²SCAN, half a hole": -0.26, "LAK, whole hole": -0.27}, {"member": "In:Ga:Zn = 4:1:1, cooled at 10 K/ps", "note": "Over 31 values, with a standard error of about 0.06. In 14, the form leaves a lasting rearrangement of the film. In 5, the form lies over another that a wider search found at its site.", "r²SCAN, whole hole": -0.22, "r²SCAN, half a hole": -0.28, "LAK, whole hole": -0.25}, {"member": "In:Ga:Zn = 3:2:1, cooled at 10 K/ps", "note": "Over 36 values, with a standard error of about 0.09. In 7, the form lies over another that a wider search found at its site. In 11, the form leaves a lasting rearrangement of the film. In 1, the form relaxes to another structure in HSE06.", "r²SCAN, whole hole": -0.2, "r²SCAN, half a hole": -0.24, "LAK, whole hole": -0.25}, {"member": "In:Ga:Zn = 2:3:1, cooled at 10 K/ps", "note": "Over 36 values, with a standard error of about 0.08. In 15, the form leaves a lasting rearrangement of the film. In 6, the form lies over another that a wider search found at its site.", "r²SCAN, whole hole": -0.03, "r²SCAN, half a hole": -0.07, "LAK, whole hole": -0.07}, {"member": "In:Ga:Zn = 1:4:1, cooled at 10 K/ps", "note": "Over 34 values, with a standard error of about 0.08. In 18, the form leaves a lasting rearrangement of the film. In 3, the form lies over another that a wider search found at its site.", "r²SCAN, whole hole": -0.17, "r²SCAN, half a hole": -0.2, "LAK, whole hole": -0.21}, {"member": "In:Ga:Zn = 0:5:1, cooled at 10 K/ps", "note": "Over 35 values, with a standard error of about 0.09. In 16, the form leaves a lasting rearrangement of the film. In 9, the form lies over another that a wider search found at its site.", "r²SCAN, whole hole": 0.04, "r²SCAN, half a hole": -0.01, "LAK, whole hole": -0.03}], "agreement": {"margin": 0.13, "all methods": {"on_each_member's_sign": {"agree": 4, "disagree": 0, "too_close_to_tell": 2}, "on_each_pair's_order": {"agree": 7, "disagree": 0, "too_close_to_tell": 8}}, "r²SCAN, half a hole against r²SCAN, whole hole": {"on_each_member's_sign": {"agree": 4, "disagree": 0, "too_close_to_tell": 2}, "on_each_pair's_order": {"agree": 7, "disagree": 0, "too_close_to_tell": 8}, "mean_difference": -0.0433, "mean_absolute_difference_as_percent_of_the_mean_size": 29.5, "mean_absolute_difference_in_changes_between_members_as_percent_of_their_mean_size": null}, "LAK, whole hole against r²SCAN, whole hole": {"on_each_member's_sign": {"agree": 4, "disagree": 0, "too_close_to_tell": 2}, "on_each_pair's_order": {"agree": 8, "disagree": 0, "too_close_to_tell": 7}, "mean_difference": -0.0467, "mean_absolute_difference_as_percent_of_the_mean_size": 31.8, "mean_absolute_difference_in_changes_between_members_as_percent_of_their_mean_size": null}}}, {"quantity": "the mean over a film of the change from the perfect film in the edge of the most changed O within 4 Å at charge 0, in eV", "methods_and_checks": ["Plane-wave PAW DFT in VASP 6.6.1, with the potentials In_d, Ga_d_GW, Zn, O and H, at 450 eV, in a periodic amorphous cell of about 72 metal atoms, made self-consistent at the one k-point (¼, ¼, ¼). Each run begins with a rough one in PBEsol, which in a charged cell gives a BRMIX warning, as it starts from neutral atoms. Every run is a single point at a structure that r²SCAN relaxed in our DFT code, in a cell that a learned potential had quenched. A defect's structure is a minimum from a search about one site. It needn't be the lowest there, nor its charge the stable one. The cell has one defect for about 100 O, and a uniform background cancels any charge. Its O are matched to the perfect film's by the least movement, which also names any vacant site, and a distance from the defect is from the nearest of that site and its H. The O K edge is the absorption of X-rays by one O's 1s electron, in the dipole approximation, as the mean of three polarisations. The cell is made self-consistent, without spin, with a whole 1s electron or half of one taken from that O and from the cell, in the meta-GGA r²SCAN or LAK. With that density held, the empty levels are found at four special k-points. A line's energy is its level, plus the cost in total energy of the whole hole in the same functional, plus one constant for each method, which puts crystalline ZnO's highest peak at 537.6 eV, the median of seven published spectra, which span 1.1 eV. Lines are Gaussians, 1 eV wide at half height, and there are no vibrations or excitations of a second electron. Everything is for 528 to 548 eV. The edge is where the cross-section first reaches 0.25 Mb, the mean energy is weighted by it, and a peak is a maximum that stands out by 3% of the highest. An initial-state shift is the depth of r²SCAN's 1s level with no hole, less the mean in the perfect cell. For that, the levels of the half of the atoms that lie furthest from the defect are aligned with the perfect cell's. The O is the hydroxyl's, or at a vacancy the one within 4 Å whose level the vacancy changes most, up or down. It's compared with the O at the same site of the perfect film. A film's spectrum would be the mean over all its O. In, Ga and Zn count as bonded to O within 2.65, 2.35 and 2.5 Å, and to H within 2.45, 2.2 and 2.25, and H to O within 1.3. At three sites in r²SCAN with a whole hole, a 3×3×3 mesh in place of the four k-points changed the cross-section by 1% on average, and moved the edge and peaks by at most 0.1 eV, though a faint peak can come or go. No larger cell was tried, and no second code has repeated a spectrum. Six measured peaks of crystalline β-Ga₂O₃, In₂O₃ and Mg(OH)₂ were compared with our nearest ones. On the scale that we had fixed beforehand, from the highest peaks of ZnO and MgO, r²SCAN's with a whole hole were 1.0 eV off on average, or 30% of the peaks' spacing, which misses our bar of 15%. That matched different peaks of MgO, so after seeing the spectra we set the scale here on ZnO alone. On it the miss is 0.5 eV (15%) with a whole hole in either functional, which is no fresh test. Half a hole does as well on the oxides, but gives no separate first peak in the hydroxide. The heights weren't checked, and we found no measured spectrum of a film like these or of a defect. Sites with no such form, which can be most of them, give no value. Two sites that lead to one form count once, and a quantity is over those that have it in all its methods. The methods share their atoms, so they can agree on a difference that is only the sample's scatter."], "members": [{"member": "In:Ga:Zn = 5:0:1, cooled at 30 K/ps", "note": "Over 21 values, with a standard error of about 0.04. In 2, the form relaxes to another structure in HSE06. In 12, the form is shallow in r²SCAN, and may ionise in a larger cell. In 2, the form leaves a lasting rearrangement of the film.", "r²SCAN, whole hole": -0.24, "r²SCAN, half a hole": -0.35, "LAK, whole hole": -0.26}, {"member": "In:Ga:Zn = 4:1:1, cooled at 10 K/ps", "note": "Over 25 values, with a standard error of about 0.07. In 2, the form relaxes to another structure in HSE06. In 6, the form is shallow in r²SCAN, and may ionise in a larger cell. In 3, the form leaves a lasting rearrangement of the film. In 1, the form lies over another that a wider search found at its site.", "r²SCAN, whole hole": -0.29, "r²SCAN, half a hole": -0.43, "LAK, whole hole": -0.3}, {"member": "In:Ga:Zn = 3:2:1, cooled at 10 K/ps", "note": "Over 32 values, with a standard error of about 0.05. In 3, the form relaxes to another structure in HSE06. In 5, the form is shallow in r²SCAN, and may ionise in a larger cell. In 2, the form leaves a lasting rearrangement of the film.", "r²SCAN, whole hole": -0.31, "r²SCAN, half a hole": -0.39, "LAK, whole hole": -0.33}, {"member": "In:Ga:Zn = 2:3:1, cooled at 10 K/ps", "note": "Over 32 values, with a standard error of about 0.07. In 1, the form is shallow in r²SCAN, and may ionise in a larger cell. In 3, the form leaves a lasting rearrangement of the film.", "r²SCAN, whole hole": -0.24, "r²SCAN, half a hole": -0.36, "LAK, whole hole": -0.24}, {"member": "In:Ga:Zn = 1:4:1, cooled at 10 K/ps", "note": "Over 32 values, with a standard error of about 0.07. In 6, the form leaves a lasting rearrangement of the film. In 1, the form is shallow in r²SCAN, and may ionise in a larger cell.", "r²SCAN, whole hole": -0.29, "r²SCAN, half a hole": -0.37, "LAK, whole hole": -0.28}, {"member": "In:Ga:Zn = 0:5:1, cooled at 10 K/ps", "note": "Over 32 values, with a standard error of about 0.06. In 5, the form leaves a lasting rearrangement of the film.", "r²SCAN, whole hole": -0.39, "r²SCAN, half a hole": -0.47, "LAK, whole hole": -0.39}], "agreement": {"margin": 0.1, "all methods": {"on_each_member's_sign": {"agree": 6, "disagree": 0}, "on_each_pair's_order": {"agree": 2, "disagree": 0, "too_close_to_tell": 13}}, "r²SCAN, half a hole against r²SCAN, whole hole": {"on_each_member's_sign": {"agree": 6, "disagree": 0}, "on_each_pair's_order": {"agree": 2, "disagree": 0, "too_close_to_tell": 13}, "mean_difference": -0.102, "mean_absolute_difference_as_percent_of_the_mean_size": 34.7, "mean_absolute_difference_in_changes_between_members_as_percent_of_their_mean_size": null}, "LAK, whole hole against r²SCAN, whole hole": {"on_each_member's_sign": {"agree": 6, "disagree": 0}, "on_each_pair's_order": {"agree": 2, "disagree": 0, "too_close_to_tell": 13}, "mean_difference": -0.00667, "mean_absolute_difference_as_percent_of_the_mean_size": 3.4, "mean_absolute_difference_in_changes_between_members_as_percent_of_their_mean_size": null}}}, {"quantity": "the mean over a film of the change from the perfect film in the mean energy of the most changed O within 4 Å at charge +2, in eV", "methods_and_checks": ["Plane-wave PAW DFT in VASP 6.6.1, with the potentials In_d, Ga_d_GW, Zn, O and H, at 450 eV, in a periodic amorphous cell of about 72 metal atoms, made self-consistent at the one k-point (¼, ¼, ¼). Each run begins with a rough one in PBEsol, which in a charged cell gives a BRMIX warning, as it starts from neutral atoms. Every run is a single point at a structure that r²SCAN relaxed in our DFT code, in a cell that a learned potential had quenched. A defect's structure is a minimum from a search about one site. It needn't be the lowest there, nor its charge the stable one. The cell has one defect for about 100 O, and a uniform background cancels any charge. Its O are matched to the perfect film's by the least movement, which also names any vacant site, and a distance from the defect is from the nearest of that site and its H. The O K edge is the absorption of X-rays by one O's 1s electron, in the dipole approximation, as the mean of three polarisations. The cell is made self-consistent, without spin, with a whole 1s electron or half of one taken from that O and from the cell, in the meta-GGA r²SCAN or LAK. With that density held, the empty levels are found at four special k-points. A line's energy is its level, plus the cost in total energy of the whole hole in the same functional, plus one constant for each method, which puts crystalline ZnO's highest peak at 537.6 eV, the median of seven published spectra, which span 1.1 eV. Lines are Gaussians, 1 eV wide at half height, and there are no vibrations or excitations of a second electron. Everything is for 528 to 548 eV. The edge is where the cross-section first reaches 0.25 Mb, the mean energy is weighted by it, and a peak is a maximum that stands out by 3% of the highest. An initial-state shift is the depth of r²SCAN's 1s level with no hole, less the mean in the perfect cell. For that, the levels of the half of the atoms that lie furthest from the defect are aligned with the perfect cell's. The O is the hydroxyl's, or at a vacancy the one within 4 Å whose level the vacancy changes most, up or down. It's compared with the O at the same site of the perfect film. A film's spectrum would be the mean over all its O. In, Ga and Zn count as bonded to O within 2.65, 2.35 and 2.5 Å, and to H within 2.45, 2.2 and 2.25, and H to O within 1.3. At three sites in r²SCAN with a whole hole, a 3×3×3 mesh in place of the four k-points changed the cross-section by 1% on average, and moved the edge and peaks by at most 0.1 eV, though a faint peak can come or go. No larger cell was tried, and no second code has repeated a spectrum. Six measured peaks of crystalline β-Ga₂O₃, In₂O₃ and Mg(OH)₂ were compared with our nearest ones. On the scale that we had fixed beforehand, from the highest peaks of ZnO and MgO, r²SCAN's with a whole hole were 1.0 eV off on average, or 30% of the peaks' spacing, which misses our bar of 15%. That matched different peaks of MgO, so after seeing the spectra we set the scale here on ZnO alone. On it the miss is 0.5 eV (15%) with a whole hole in either functional, which is no fresh test. Half a hole does as well on the oxides, but gives no separate first peak in the hydroxide. The heights weren't checked, and we found no measured spectrum of a film like these or of a defect. Sites with no such form, which can be most of them, give no value. Two sites that lead to one form count once, and a quantity is over those that have it in all its methods. The methods share their atoms, so they can agree on a difference that is only the sample's scatter."], "members": [{"member": "In:Ga:Zn = 5:0:1, cooled at 30 K/ps", "note": "Over 34 values, with a standard error of about 0.06. In 8, the form lies over another that a wider search found at its site. In 7, the form leaves a lasting rearrangement of the film. In 1, the form relaxes to another structure in HSE06.", "r²SCAN, whole hole": -0.07, "r²SCAN, half a hole": -0.13, "LAK, whole hole": -0.09}, {"member": "In:Ga:Zn = 4:1:1, cooled at 10 K/ps", "note": "Over 31 values, with a standard error of about 0.05. In 14, the form leaves a lasting rearrangement of the film. In 5, the form lies over another that a wider search found at its site.", "r²SCAN, whole hole": -0.12, "r²SCAN, half a hole": -0.19, "LAK, whole hole": -0.13}, {"member": "In:Ga:Zn = 3:2:1, cooled at 10 K/ps", "note": "Over 36 values, with a standard error of about 0.04. In 7, the form lies over another that a wider search found at its site. In 11, the form leaves a lasting rearrangement of the film. In 1, the form relaxes to another structure in HSE06.", "r²SCAN, whole hole": -0.07, "r²SCAN, half a hole": -0.14, "LAK, whole hole": -0.09}, {"member": "In:Ga:Zn = 2:3:1, cooled at 10 K/ps", "note": "Over 36 values, with a standard error of about 0.05. In 15, the form leaves a lasting rearrangement of the film. In 6, the form lies over another that a wider search found at its site.", "r²SCAN, whole hole": -0.16, "r²SCAN, half a hole": -0.19, "LAK, whole hole": -0.17}, {"member": "In:Ga:Zn = 1:4:1, cooled at 10 K/ps", "note": "Over 34 values, with a standard error of about 0.05. In 18, the form leaves a lasting rearrangement of the film. In 3, the form lies over another that a wider search found at its site.", "r²SCAN, whole hole": -0.09, "r²SCAN, half a hole": -0.11, "LAK, whole hole": -0.11}, {"member": "In:Ga:Zn = 0:5:1, cooled at 10 K/ps", "note": "Over 35 values, with a standard error of about 0.05. In 16, the form leaves a lasting rearrangement of the film. In 9, the form lies over another that a wider search found at its site.", "r²SCAN, whole hole": -0.11, "r²SCAN, half a hole": -0.13, "LAK, whole hole": -0.13}], "agreement": {"margin": 0.08, "all methods": {"on_each_member's_sign": {"agree": 4, "disagree": 0, "too_close_to_tell": 2}, "on_each_pair's_order": {"agree": 0, "disagree": 0, "too_close_to_tell": 15}}, "r²SCAN, half a hole against r²SCAN, whole hole": {"on_each_member's_sign": {"agree": 4, "disagree": 0, "too_close_to_tell": 2}, "on_each_pair's_order": {"agree": 0, "disagree": 0, "too_close_to_tell": 15}, "mean_difference": -0.045, "mean_absolute_difference_as_percent_of_the_mean_size": 43.5, "mean_absolute_difference_in_changes_between_members_as_percent_of_their_mean_size": null}, "LAK, whole hole against r²SCAN, whole hole": {"on_each_member's_sign": {"agree": 4, "disagree": 0, "too_close_to_tell": 2}, "on_each_pair's_order": {"agree": 0, "disagree": 0, "too_close_to_tell": 15}, "mean_difference": -0.0167, "mean_absolute_difference_as_percent_of_the_mean_size": 16.1, "mean_absolute_difference_in_changes_between_members_as_percent_of_their_mean_size": null}}}, {"quantity": "the mean over a film of the change from the perfect film in the mean energy of the most changed O within 4 Å at charge 0, in eV", "methods_and_checks": ["Plane-wave PAW DFT in VASP 6.6.1, with the potentials In_d, Ga_d_GW, Zn, O and H, at 450 eV, in a periodic amorphous cell of about 72 metal atoms, made self-consistent at the one k-point (¼, ¼, ¼). Each run begins with a rough one in PBEsol, which in a charged cell gives a BRMIX warning, as it starts from neutral atoms. Every run is a single point at a structure that r²SCAN relaxed in our DFT code, in a cell that a learned potential had quenched. A defect's structure is a minimum from a search about one site. It needn't be the lowest there, nor its charge the stable one. The cell has one defect for about 100 O, and a uniform background cancels any charge. Its O are matched to the perfect film's by the least movement, which also names any vacant site, and a distance from the defect is from the nearest of that site and its H. The O K edge is the absorption of X-rays by one O's 1s electron, in the dipole approximation, as the mean of three polarisations. The cell is made self-consistent, without spin, with a whole 1s electron or half of one taken from that O and from the cell, in the meta-GGA r²SCAN or LAK. With that density held, the empty levels are found at four special k-points. A line's energy is its level, plus the cost in total energy of the whole hole in the same functional, plus one constant for each method, which puts crystalline ZnO's highest peak at 537.6 eV, the median of seven published spectra, which span 1.1 eV. Lines are Gaussians, 1 eV wide at half height, and there are no vibrations or excitations of a second electron. Everything is for 528 to 548 eV. The edge is where the cross-section first reaches 0.25 Mb, the mean energy is weighted by it, and a peak is a maximum that stands out by 3% of the highest. An initial-state shift is the depth of r²SCAN's 1s level with no hole, less the mean in the perfect cell. For that, the levels of the half of the atoms that lie furthest from the defect are aligned with the perfect cell's. The O is the hydroxyl's, or at a vacancy the one within 4 Å whose level the vacancy changes most, up or down. It's compared with the O at the same site of the perfect film. A film's spectrum would be the mean over all its O. In, Ga and Zn count as bonded to O within 2.65, 2.35 and 2.5 Å, and to H within 2.45, 2.2 and 2.25, and H to O within 1.3. At three sites in r²SCAN with a whole hole, a 3×3×3 mesh in place of the four k-points changed the cross-section by 1% on average, and moved the edge and peaks by at most 0.1 eV, though a faint peak can come or go. No larger cell was tried, and no second code has repeated a spectrum. Six measured peaks of crystalline β-Ga₂O₃, In₂O₃ and Mg(OH)₂ were compared with our nearest ones. On the scale that we had fixed beforehand, from the highest peaks of ZnO and MgO, r²SCAN's with a whole hole were 1.0 eV off on average, or 30% of the peaks' spacing, which misses our bar of 15%. That matched different peaks of MgO, so after seeing the spectra we set the scale here on ZnO alone. On it the miss is 0.5 eV (15%) with a whole hole in either functional, which is no fresh test. Half a hole does as well on the oxides, but gives no separate first peak in the hydroxide. The heights weren't checked, and we found no measured spectrum of a film like these or of a defect. Sites with no such form, which can be most of them, give no value. Two sites that lead to one form count once, and a quantity is over those that have it in all its methods. The methods share their atoms, so they can agree on a difference that is only the sample's scatter."], "members": [{"member": "In:Ga:Zn = 5:0:1, cooled at 30 K/ps", "note": "Over 21 values, with a standard error of about 0.06. In 2, the form relaxes to another structure in HSE06. In 12, the form is shallow in r²SCAN, and may ionise in a larger cell. In 2, the form leaves a lasting rearrangement of the film.", "r²SCAN, whole hole": -0.02, "r²SCAN, half a hole": -0.11, "LAK, whole hole": -0.02}, {"member": "In:Ga:Zn = 4:1:1, cooled at 10 K/ps", "note": "Over 25 values, with a standard error of about 0.04. In 2, the form relaxes to another structure in HSE06. In 6, the form is shallow in r²SCAN, and may ionise in a larger cell. In 3, the form leaves a lasting rearrangement of the film. In 1, the form lies over another that a wider search found at its site.", "r²SCAN, whole hole": -0.1, "r²SCAN, half a hole": -0.21, "LAK, whole hole": -0.1}, {"member": "In:Ga:Zn = 3:2:1, cooled at 10 K/ps", "note": "Over 32 values, with a standard error of about 0.04. In 3, the form relaxes to another structure in HSE06. In 5, the form is shallow in r²SCAN, and may ionise in a larger cell. In 2, the form leaves a lasting rearrangement of the film.", "r²SCAN, whole hole": 0.0, "r²SCAN, half a hole": -0.09, "LAK, whole hole": 0.0}, {"member": "In:Ga:Zn = 2:3:1, cooled at 10 K/ps", "note": "Over 32 values, with a standard error of about 0.05. In 1, the form is shallow in r²SCAN, and may ionise in a larger cell. In 3, the form leaves a lasting rearrangement of the film.", "r²SCAN, whole hole": -0.05, "r²SCAN, half a hole": -0.12, "LAK, whole hole": -0.06}, {"member": "In:Ga:Zn = 1:4:1, cooled at 10 K/ps", "note": "Over 32 values, with a standard error of about 0.04. In 6, the form leaves a lasting rearrangement of the film. In 1, the form is shallow in r²SCAN, and may ionise in a larger cell.", "r²SCAN, whole hole": -0.05, "r²SCAN, half a hole": -0.13, "LAK, whole hole": -0.05}, {"member": "In:Ga:Zn = 0:5:1, cooled at 10 K/ps", "note": "Over 32 values, with a standard error of about 0.04. In 5, the form leaves a lasting rearrangement of the film.", "r²SCAN, whole hole": -0.08, "r²SCAN, half a hole": -0.16, "LAK, whole hole": -0.09}], "agreement": {"margin": 0.08, "all methods": {"on_each_member's_sign": {"agree": 1, "disagree": 0, "too_close_to_tell": 5}, "on_each_pair's_order": {"agree": 1, "disagree": 0, "too_close_to_tell": 14}}, "r²SCAN, half a hole against r²SCAN, whole hole": {"on_each_member's_sign": {"agree": 1, "disagree": 0, "too_close_to_tell": 5}, "on_each_pair's_order": {"agree": 1, "disagree": 0, "too_close_to_tell": 14}, "mean_difference": -0.0867, "mean_absolute_difference_as_percent_of_the_mean_size": null, "mean_absolute_difference_in_changes_between_members_as_percent_of_their_mean_size": null}, "LAK, whole hole against r²SCAN, whole hole": {"on_each_member's_sign": {"agree": 1, "disagree": 0, "too_close_to_tell": 5}, "on_each_pair's_order": {"agree": 1, "disagree": 0, "too_close_to_tell": 14}, "mean_difference": -0.00333, "mean_absolute_difference_as_percent_of_the_mean_size": null, "mean_absolute_difference_in_changes_between_members_as_percent_of_their_mean_size": null}}}, {"quantity": "the mean over a film of the edge of the most changed O within 4 Å at charge +2, in eV", "methods_and_checks": ["Plane-wave PAW DFT in VASP 6.6.1, with the potentials In_d, Ga_d_GW, Zn, O and H, at 450 eV, in a periodic amorphous cell of about 72 metal atoms, made self-consistent at the one k-point (¼, ¼, ¼). Each run begins with a rough one in PBEsol, which in a charged cell gives a BRMIX warning, as it starts from neutral atoms. Every run is a single point at a structure that r²SCAN relaxed in our DFT code, in a cell that a learned potential had quenched. A defect's structure is a minimum from a search about one site. It needn't be the lowest there, nor its charge the stable one. The cell has one defect for about 100 O, and a uniform background cancels any charge. Its O are matched to the perfect film's by the least movement, which also names any vacant site, and a distance from the defect is from the nearest of that site and its H. The O K edge is the absorption of X-rays by one O's 1s electron, in the dipole approximation, as the mean of three polarisations. The cell is made self-consistent, without spin, with a whole 1s electron or half of one taken from that O and from the cell, in the meta-GGA r²SCAN or LAK. With that density held, the empty levels are found at four special k-points. A line's energy is its level, plus the cost in total energy of the whole hole in the same functional, plus one constant for each method, which puts crystalline ZnO's highest peak at 537.6 eV, the median of seven published spectra, which span 1.1 eV. Lines are Gaussians, 1 eV wide at half height, and there are no vibrations or excitations of a second electron. Everything is for 528 to 548 eV. The edge is where the cross-section first reaches 0.25 Mb, the mean energy is weighted by it, and a peak is a maximum that stands out by 3% of the highest. An initial-state shift is the depth of r²SCAN's 1s level with no hole, less the mean in the perfect cell. For that, the levels of the half of the atoms that lie furthest from the defect are aligned with the perfect cell's. The O is the hydroxyl's, or at a vacancy the one within 4 Å whose level the vacancy changes most, up or down. It's compared with the O at the same site of the perfect film. A film's spectrum would be the mean over all its O. In, Ga and Zn count as bonded to O within 2.65, 2.35 and 2.5 Å, and to H within 2.45, 2.2 and 2.25, and H to O within 1.3. At three sites in r²SCAN with a whole hole, a 3×3×3 mesh in place of the four k-points changed the cross-section by 1% on average, and moved the edge and peaks by at most 0.1 eV, though a faint peak can come or go. No larger cell was tried, and no second code has repeated a spectrum. Six measured peaks of crystalline β-Ga₂O₃, In₂O₃ and Mg(OH)₂ were compared with our nearest ones. On the scale that we had fixed beforehand, from the highest peaks of ZnO and MgO, r²SCAN's with a whole hole were 1.0 eV off on average, or 30% of the peaks' spacing, which misses our bar of 15%. That matched different peaks of MgO, so after seeing the spectra we set the scale here on ZnO alone. On it the miss is 0.5 eV (15%) with a whole hole in either functional, which is no fresh test. Half a hole does as well on the oxides, but gives no separate first peak in the hydroxide. The heights weren't checked, and we found no measured spectrum of a film like these or of a defect. Sites with no such form, which can be most of them, give no value. Two sites that lead to one form count once, and a quantity is over those that have it in all its methods. The methods share their atoms, so they can agree on a difference that is only the sample's scatter."], "members": [{"member": "In:Ga:Zn = 5:0:1, cooled at 30 K/ps", "note": "Over 34 values, with a standard error of about 0.06. In 8, the form lies over another that a wider search found at its site. In 7, the form leaves a lasting rearrangement of the film. In 1, the form relaxes to another structure in HSE06.", "r²SCAN, whole hole": 531.22, "r²SCAN, half a hole": 531.03, "LAK, whole hole": 531.12}, {"member": "In:Ga:Zn = 4:1:1, cooled at 10 K/ps", "note": "Over 31 values, with a standard error of about 0.09. In 14, the form leaves a lasting rearrangement of the film. In 5, the form lies over another that a wider search found at its site.", "r²SCAN, whole hole": 531.52, "r²SCAN, half a hole": 531.36, "LAK, whole hole": 531.44}, {"member": "In:Ga:Zn = 3:2:1, cooled at 10 K/ps", "note": "Over 36 values, with a standard error of about 0.10. In 7, the form lies over another that a wider search found at its site. In 11, the form leaves a lasting rearrangement of the film. In 1, the form relaxes to another structure in HSE06.", "r²SCAN, whole hole": 531.82, "r²SCAN, half a hole": 531.72, "LAK, whole hole": 531.72}, {"member": "In:Ga:Zn = 2:3:1, cooled at 10 K/ps", "note": "Over 36 values, with a standard error of about 0.09. In 15, the form leaves a lasting rearrangement of the film. In 6, the form lies over another that a wider search found at its site.", "r²SCAN, whole hole": 532.01, "r²SCAN, half a hole": 531.91, "LAK, whole hole": 531.92}, {"member": "In:Ga:Zn = 1:4:1, cooled at 10 K/ps", "note": "Over 34 values, with a standard error of about 0.10. In 18, the form leaves a lasting rearrangement of the film. In 3, the form lies over another that a wider search found at its site.", "r²SCAN, whole hole": 532.22, "r²SCAN, half a hole": 532.26, "LAK, whole hole": 532.13}, {"member": "In:Ga:Zn = 0:5:1, cooled at 10 K/ps", "note": "Over 35 values, with a standard error of about 0.07. In 16, the form leaves a lasting rearrangement of the film. In 9, the form lies over another that a wider search found at its site.", "r²SCAN, whole hole": 532.65, "r²SCAN, half a hole": 532.72, "LAK, whole hole": 532.55}], "agreement": {"margin": 0.15, "all methods": {"on_each_member's_sign": {"agree": 6, "disagree": 0}, "on_each_pair's_order": {"agree": 15, "disagree": 0}}, "r²SCAN, half a hole against r²SCAN, whole hole": {"on_each_member's_sign": {"agree": 6, "disagree": 0}, "on_each_pair's_order": {"agree": 15, "disagree": 0}, "mean_difference": -0.0733, "mean_absolute_difference_as_percent_of_the_mean_size": 0.0, "mean_absolute_difference_in_changes_between_members_as_percent_of_their_mean_size": 20.1}, "LAK, whole hole against r²SCAN, whole hole": {"on_each_member's_sign": {"agree": 6, "disagree": 0}, "on_each_pair's_order": {"agree": 15, "disagree": 0}, "mean_difference": -0.0933, "mean_absolute_difference_as_percent_of_the_mean_size": 0.0, "mean_absolute_difference_in_changes_between_members_as_percent_of_their_mean_size": 1.5}}}, {"quantity": "the mean over a film of the edge of the most changed O within 4 Å at charge 0, in eV", "methods_and_checks": ["Plane-wave PAW DFT in VASP 6.6.1, with the potentials In_d, Ga_d_GW, Zn, O and H, at 450 eV, in a periodic amorphous cell of about 72 metal atoms, made self-consistent at the one k-point (¼, ¼, ¼). Each run begins with a rough one in PBEsol, which in a charged cell gives a BRMIX warning, as it starts from neutral atoms. Every run is a single point at a structure that r²SCAN relaxed in our DFT code, in a cell that a learned potential had quenched. A defect's structure is a minimum from a search about one site. It needn't be the lowest there, nor its charge the stable one. The cell has one defect for about 100 O, and a uniform background cancels any charge. Its O are matched to the perfect film's by the least movement, which also names any vacant site, and a distance from the defect is from the nearest of that site and its H. The O K edge is the absorption of X-rays by one O's 1s electron, in the dipole approximation, as the mean of three polarisations. The cell is made self-consistent, without spin, with a whole 1s electron or half of one taken from that O and from the cell, in the meta-GGA r²SCAN or LAK. With that density held, the empty levels are found at four special k-points. A line's energy is its level, plus the cost in total energy of the whole hole in the same functional, plus one constant for each method, which puts crystalline ZnO's highest peak at 537.6 eV, the median of seven published spectra, which span 1.1 eV. Lines are Gaussians, 1 eV wide at half height, and there are no vibrations or excitations of a second electron. Everything is for 528 to 548 eV. The edge is where the cross-section first reaches 0.25 Mb, the mean energy is weighted by it, and a peak is a maximum that stands out by 3% of the highest. An initial-state shift is the depth of r²SCAN's 1s level with no hole, less the mean in the perfect cell. For that, the levels of the half of the atoms that lie furthest from the defect are aligned with the perfect cell's. The O is the hydroxyl's, or at a vacancy the one within 4 Å whose level the vacancy changes most, up or down. It's compared with the O at the same site of the perfect film. A film's spectrum would be the mean over all its O. In, Ga and Zn count as bonded to O within 2.65, 2.35 and 2.5 Å, and to H within 2.45, 2.2 and 2.25, and H to O within 1.3. At three sites in r²SCAN with a whole hole, a 3×3×3 mesh in place of the four k-points changed the cross-section by 1% on average, and moved the edge and peaks by at most 0.1 eV, though a faint peak can come or go. No larger cell was tried, and no second code has repeated a spectrum. Six measured peaks of crystalline β-Ga₂O₃, In₂O₃ and Mg(OH)₂ were compared with our nearest ones. On the scale that we had fixed beforehand, from the highest peaks of ZnO and MgO, r²SCAN's with a whole hole were 1.0 eV off on average, or 30% of the peaks' spacing, which misses our bar of 15%. That matched different peaks of MgO, so after seeing the spectra we set the scale here on ZnO alone. On it the miss is 0.5 eV (15%) with a whole hole in either functional, which is no fresh test. Half a hole does as well on the oxides, but gives no separate first peak in the hydroxide. The heights weren't checked, and we found no measured spectrum of a film like these or of a defect. Sites with no such form, which can be most of them, give no value. Two sites that lead to one form count once, and a quantity is over those that have it in all its methods. The methods share their atoms, so they can agree on a difference that is only the sample's scatter."], "members": [{"member": "In:Ga:Zn = 5:0:1, cooled at 30 K/ps", "note": "Over 21 values, with a standard error of about 0.07. In 2, the form relaxes to another structure in HSE06. In 12, the form is shallow in r²SCAN, and may ionise in a larger cell. In 2, the form leaves a lasting rearrangement of the film.", "r²SCAN, whole hole": 531.34, "r²SCAN, half a hole": 531.11, "LAK, whole hole": 531.29}, {"member": "In:Ga:Zn = 4:1:1, cooled at 10 K/ps", "note": "Over 25 values, with a standard error of about 0.11. In 2, the form relaxes to another structure in HSE06. In 6, the form is shallow in r²SCAN, and may ionise in a larger cell. In 3, the form leaves a lasting rearrangement of the film. In 1, the form lies over another that a wider search found at its site.", "r²SCAN, whole hole": 531.5, "r²SCAN, half a hole": 531.27, "LAK, whole hole": 531.45}, {"member": "In:Ga:Zn = 3:2:1, cooled at 10 K/ps", "note": "Over 32 values, with a standard error of about 0.11. In 3, the form relaxes to another structure in HSE06. In 5, the form is shallow in r²SCAN, and may ionise in a larger cell. In 2, the form leaves a lasting rearrangement of the film.", "r²SCAN, whole hole": 531.68, "r²SCAN, half a hole": 531.54, "LAK, whole hole": 531.63}, {"member": "In:Ga:Zn = 2:3:1, cooled at 10 K/ps", "note": "Over 32 values, with a standard error of about 0.11. In 1, the form is shallow in r²SCAN, and may ionise in a larger cell. In 3, the form leaves a lasting rearrangement of the film.", "r²SCAN, whole hole": 531.83, "r²SCAN, half a hole": 531.68, "LAK, whole hole": 531.78}, {"member": "In:Ga:Zn = 1:4:1, cooled at 10 K/ps", "note": "Over 32 values, with a standard error of about 0.09. In 6, the form leaves a lasting rearrangement of the film. In 1, the form is shallow in r²SCAN, and may ionise in a larger cell.", "r²SCAN, whole hole": 532.13, "r²SCAN, half a hole": 532.08, "LAK, whole hole": 532.07}, {"member": "In:Ga:Zn = 0:5:1, cooled at 10 K/ps", "note": "Over 32 values, with a standard error of about 0.08. In 5, the form leaves a lasting rearrangement of the film.", "r²SCAN, whole hole": 532.33, "r²SCAN, half a hole": 532.36, "LAK, whole hole": 532.27}], "agreement": {"margin": 0.16, "all methods": {"on_each_member's_sign": {"agree": 6, "disagree": 0}, "on_each_pair's_order": {"agree": 13, "disagree": 0, "too_close_to_tell": 2}}, "r²SCAN, half a hole against r²SCAN, whole hole": {"on_each_member's_sign": {"agree": 6, "disagree": 0}, "on_each_pair's_order": {"agree": 13, "disagree": 0, "too_close_to_tell": 2}, "mean_difference": -0.128, "mean_absolute_difference_as_percent_of_the_mean_size": 0.0, "mean_absolute_difference_in_changes_between_members_as_percent_of_their_mean_size": 26.5}, "LAK, whole hole against r²SCAN, whole hole": {"on_each_member's_sign": {"agree": 6, "disagree": 0}, "on_each_pair's_order": {"agree": 13, "disagree": 0, "too_close_to_tell": 2}, "mean_difference": -0.0533, "mean_absolute_difference_as_percent_of_the_mean_size": 0.0, "mean_absolute_difference_in_changes_between_members_as_percent_of_their_mean_size": 1.1}}}, {"quantity": "the mean over a film of the mean energy of the most changed O within 4 Å at charge +2, in eV", "methods_and_checks": ["Plane-wave PAW DFT in VASP 6.6.1, with the potentials In_d, Ga_d_GW, Zn, O and H, at 450 eV, in a periodic amorphous cell of about 72 metal atoms, made self-consistent at the one k-point (¼, ¼, ¼). Each run begins with a rough one in PBEsol, which in a charged cell gives a BRMIX warning, as it starts from neutral atoms. Every run is a single point at a structure that r²SCAN relaxed in our DFT code, in a cell that a learned potential had quenched. A defect's structure is a minimum from a search about one site. It needn't be the lowest there, nor its charge the stable one. The cell has one defect for about 100 O, and a uniform background cancels any charge. Its O are matched to the perfect film's by the least movement, which also names any vacant site, and a distance from the defect is from the nearest of that site and its H. The O K edge is the absorption of X-rays by one O's 1s electron, in the dipole approximation, as the mean of three polarisations. The cell is made self-consistent, without spin, with a whole 1s electron or half of one taken from that O and from the cell, in the meta-GGA r²SCAN or LAK. With that density held, the empty levels are found at four special k-points. A line's energy is its level, plus the cost in total energy of the whole hole in the same functional, plus one constant for each method, which puts crystalline ZnO's highest peak at 537.6 eV, the median of seven published spectra, which span 1.1 eV. Lines are Gaussians, 1 eV wide at half height, and there are no vibrations or excitations of a second electron. Everything is for 528 to 548 eV. The edge is where the cross-section first reaches 0.25 Mb, the mean energy is weighted by it, and a peak is a maximum that stands out by 3% of the highest. An initial-state shift is the depth of r²SCAN's 1s level with no hole, less the mean in the perfect cell. For that, the levels of the half of the atoms that lie furthest from the defect are aligned with the perfect cell's. The O is the hydroxyl's, or at a vacancy the one within 4 Å whose level the vacancy changes most, up or down. It's compared with the O at the same site of the perfect film. A film's spectrum would be the mean over all its O. In, Ga and Zn count as bonded to O within 2.65, 2.35 and 2.5 Å, and to H within 2.45, 2.2 and 2.25, and H to O within 1.3. At three sites in r²SCAN with a whole hole, a 3×3×3 mesh in place of the four k-points changed the cross-section by 1% on average, and moved the edge and peaks by at most 0.1 eV, though a faint peak can come or go. No larger cell was tried, and no second code has repeated a spectrum. Six measured peaks of crystalline β-Ga₂O₃, In₂O₃ and Mg(OH)₂ were compared with our nearest ones. On the scale that we had fixed beforehand, from the highest peaks of ZnO and MgO, r²SCAN's with a whole hole were 1.0 eV off on average, or 30% of the peaks' spacing, which misses our bar of 15%. That matched different peaks of MgO, so after seeing the spectra we set the scale here on ZnO alone. On it the miss is 0.5 eV (15%) with a whole hole in either functional, which is no fresh test. Half a hole does as well on the oxides, but gives no separate first peak in the hydroxide. The heights weren't checked, and we found no measured spectrum of a film like these or of a defect. Sites with no such form, which can be most of them, give no value. Two sites that lead to one form count once, and a quantity is over those that have it in all its methods. The methods share their atoms, so they can agree on a difference that is only the sample's scatter."], "members": [{"member": "In:Ga:Zn = 5:0:1, cooled at 30 K/ps", "note": "Over 34 values, with a standard error of about 0.04. In 8, the form lies over another that a wider search found at its site. In 7, the form leaves a lasting rearrangement of the film. In 1, the form relaxes to another structure in HSE06.", "r²SCAN, whole hole": 538.18, "r²SCAN, half a hole": 538.23, "LAK, whole hole": 538.15}, {"member": "In:Ga:Zn = 4:1:1, cooled at 10 K/ps", "note": "Over 31 values, with a standard error of about 0.05. In 14, the form leaves a lasting rearrangement of the film. In 5, the form lies over another that a wider search found at its site.", "r²SCAN, whole hole": 538.32, "r²SCAN, half a hole": 538.46, "LAK, whole hole": 538.29}, {"member": "In:Ga:Zn = 3:2:1, cooled at 10 K/ps", "note": "Over 36 values, with a standard error of about 0.04. In 7, the form lies over another that a wider search found at its site. In 11, the form leaves a lasting rearrangement of the film. In 1, the form relaxes to another structure in HSE06.", "r²SCAN, whole hole": 538.42, "r²SCAN, half a hole": 538.64, "LAK, whole hole": 538.38}, {"member": "In:Ga:Zn = 2:3:1, cooled at 10 K/ps", "note": "Over 36 values, with a standard error of about 0.05. In 15, the form leaves a lasting rearrangement of the film. In 6, the form lies over another that a wider search found at its site.", "r²SCAN, whole hole": 538.44, "r²SCAN, half a hole": 538.7, "LAK, whole hole": 538.41}, {"member": "In:Ga:Zn = 1:4:1, cooled at 10 K/ps", "note": "Over 34 values, with a standard error of about 0.05. In 18, the form leaves a lasting rearrangement of the film. In 3, the form lies over another that a wider search found at its site.", "r²SCAN, whole hole": 538.65, "r²SCAN, half a hole": 539.0, "LAK, whole hole": 538.61}, {"member": "In:Ga:Zn = 0:5:1, cooled at 10 K/ps", "note": "Over 35 values, with a standard error of about 0.04. In 16, the form leaves a lasting rearrangement of the film. In 9, the form lies over another that a wider search found at its site.", "r²SCAN, whole hole": 538.65, "r²SCAN, half a hole": 539.07, "LAK, whole hole": 538.61}], "agreement": {"margin": 0.08, "all methods": {"on_each_member's_sign": {"agree": 6, "disagree": 0}, "on_each_pair's_order": {"agree": 13, "disagree": 0, "too_close_to_tell": 2}}, "r²SCAN, half a hole against r²SCAN, whole hole": {"on_each_member's_sign": {"agree": 6, "disagree": 0}, "on_each_pair's_order": {"agree": 13, "disagree": 0, "too_close_to_tell": 2}, "mean_difference": 0.24, "mean_absolute_difference_as_percent_of_the_mean_size": 0.0, "mean_absolute_difference_in_changes_between_members_as_percent_of_their_mean_size": 75.0}, "LAK, whole hole against r²SCAN, whole hole": {"on_each_member's_sign": {"agree": 6, "disagree": 0}, "on_each_pair's_order": {"agree": 13, "disagree": 0, "too_close_to_tell": 2}, "mean_difference": -0.035, "mean_absolute_difference_as_percent_of_the_mean_size": 0.0, "mean_absolute_difference_in_changes_between_members_as_percent_of_their_mean_size": 2.7}}}, {"quantity": "the mean over a film of the mean energy of the most changed O within 4 Å at charge 0, in eV", "methods_and_checks": ["Plane-wave PAW DFT in VASP 6.6.1, with the potentials In_d, Ga_d_GW, Zn, O and H, at 450 eV, in a periodic amorphous cell of about 72 metal atoms, made self-consistent at the one k-point (¼, ¼, ¼). Each run begins with a rough one in PBEsol, which in a charged cell gives a BRMIX warning, as it starts from neutral atoms. Every run is a single point at a structure that r²SCAN relaxed in our DFT code, in a cell that a learned potential had quenched. A defect's structure is a minimum from a search about one site. It needn't be the lowest there, nor its charge the stable one. The cell has one defect for about 100 O, and a uniform background cancels any charge. Its O are matched to the perfect film's by the least movement, which also names any vacant site, and a distance from the defect is from the nearest of that site and its H. The O K edge is the absorption of X-rays by one O's 1s electron, in the dipole approximation, as the mean of three polarisations. The cell is made self-consistent, without spin, with a whole 1s electron or half of one taken from that O and from the cell, in the meta-GGA r²SCAN or LAK. With that density held, the empty levels are found at four special k-points. A line's energy is its level, plus the cost in total energy of the whole hole in the same functional, plus one constant for each method, which puts crystalline ZnO's highest peak at 537.6 eV, the median of seven published spectra, which span 1.1 eV. Lines are Gaussians, 1 eV wide at half height, and there are no vibrations or excitations of a second electron. Everything is for 528 to 548 eV. The edge is where the cross-section first reaches 0.25 Mb, the mean energy is weighted by it, and a peak is a maximum that stands out by 3% of the highest. An initial-state shift is the depth of r²SCAN's 1s level with no hole, less the mean in the perfect cell. For that, the levels of the half of the atoms that lie furthest from the defect are aligned with the perfect cell's. The O is the hydroxyl's, or at a vacancy the one within 4 Å whose level the vacancy changes most, up or down. It's compared with the O at the same site of the perfect film. A film's spectrum would be the mean over all its O. In, Ga and Zn count as bonded to O within 2.65, 2.35 and 2.5 Å, and to H within 2.45, 2.2 and 2.25, and H to O within 1.3. At three sites in r²SCAN with a whole hole, a 3×3×3 mesh in place of the four k-points changed the cross-section by 1% on average, and moved the edge and peaks by at most 0.1 eV, though a faint peak can come or go. No larger cell was tried, and no second code has repeated a spectrum. Six measured peaks of crystalline β-Ga₂O₃, In₂O₃ and Mg(OH)₂ were compared with our nearest ones. On the scale that we had fixed beforehand, from the highest peaks of ZnO and MgO, r²SCAN's with a whole hole were 1.0 eV off on average, or 30% of the peaks' spacing, which misses our bar of 15%. That matched different peaks of MgO, so after seeing the spectra we set the scale here on ZnO alone. On it the miss is 0.5 eV (15%) with a whole hole in either functional, which is no fresh test. Half a hole does as well on the oxides, but gives no separate first peak in the hydroxide. The heights weren't checked, and we found no measured spectrum of a film like these or of a defect. Sites with no such form, which can be most of them, give no value. Two sites that lead to one form count once, and a quantity is over those that have it in all its methods. The methods share their atoms, so they can agree on a difference that is only the sample's scatter."], "members": [{"member": "In:Ga:Zn = 5:0:1, cooled at 30 K/ps", "note": "Over 21 values, with a standard error of about 0.06. In 2, the form relaxes to another structure in HSE06. In 12, the form is shallow in r²SCAN, and may ionise in a larger cell. In 2, the form leaves a lasting rearrangement of the film.", "r²SCAN, whole hole": 538.28, "r²SCAN, half a hole": 538.3, "LAK, whole hole": 538.25}, {"member": "In:Ga:Zn = 4:1:1, cooled at 10 K/ps", "note": "Over 25 values, with a standard error of about 0.06. In 2, the form relaxes to another structure in HSE06. In 6, the form is shallow in r²SCAN, and may ionise in a larger cell. In 3, the form leaves a lasting rearrangement of the film. In 1, the form lies over another that a wider search found at its site.", "r²SCAN, whole hole": 538.34, "r²SCAN, half a hole": 538.44, "LAK, whole hole": 538.32}, {"member": "In:Ga:Zn = 3:2:1, cooled at 10 K/ps", "note": "Over 32 values, with a standard error of about 0.07. In 3, the form relaxes to another structure in HSE06. In 5, the form is shallow in r²SCAN, and may ionise in a larger cell. In 2, the form leaves a lasting rearrangement of the film.", "r²SCAN, whole hole": 538.48, "r²SCAN, half a hole": 538.65, "LAK, whole hole": 538.45}, {"member": "In:Ga:Zn = 2:3:1, cooled at 10 K/ps", "note": "Over 32 values, with a standard error of about 0.06. In 1, the form is shallow in r²SCAN, and may ionise in a larger cell. In 3, the form leaves a lasting rearrangement of the film.", "r²SCAN, whole hole": 538.5, "r²SCAN, half a hole": 538.71, "LAK, whole hole": 538.47}, {"member": "In:Ga:Zn = 1:4:1, cooled at 10 K/ps", "note": "Over 32 values, with a standard error of about 0.05. In 6, the form leaves a lasting rearrangement of the film. In 1, the form is shallow in r²SCAN, and may ionise in a larger cell.", "r²SCAN, whole hole": 538.7, "r²SCAN, half a hole": 538.98, "LAK, whole hole": 538.68}, {"member": "In:Ga:Zn = 0:5:1, cooled at 10 K/ps", "note": "Over 32 values, with a standard error of about 0.05. In 5, the form leaves a lasting rearrangement of the film.", "r²SCAN, whole hole": 538.74, "r²SCAN, half a hole": 539.12, "LAK, whole hole": 538.71}], "agreement": {"margin": 0.09, "all methods": {"on_each_member's_sign": {"agree": 6, "disagree": 0}, "on_each_pair's_order": {"agree": 12, "disagree": 0, "too_close_to_tell": 3}}, "r²SCAN, half a hole against r²SCAN, whole hole": {"on_each_member's_sign": {"agree": 6, "disagree": 0}, "on_each_pair's_order": {"agree": 12, "disagree": 0, "too_close_to_tell": 3}, "mean_difference": 0.193, "mean_absolute_difference_as_percent_of_the_mean_size": 0.0, "mean_absolute_difference_in_changes_between_members_as_percent_of_their_mean_size": 70.0}, "LAK, whole hole against r²SCAN, whole hole": {"on_each_member's_sign": {"agree": 6, "disagree": 0}, "on_each_pair's_order": {"agree": 12, "disagree": 0, "too_close_to_tell": 3}, "mean_difference": -0.0267, "mean_absolute_difference_as_percent_of_the_mean_size": 0.0, "mean_absolute_difference_in_changes_between_members_as_percent_of_their_mean_size": 2.4}}}]}